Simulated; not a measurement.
{"formula": "RhPdGa2", "space_group": "C2/m", "property": "plasma frequency and Fermi velocity", "method": {"name": "r²SCAN", "program": "The DFT code and BoltzTraP2 26.3.1", "known_error": "In our tests on 28 metals, its plasma frequencies missed the measured ones by 13% in the median and were mostly too high, most of all in the magnets Fe and FeSn, at 1.7 and 2.6 times the measured."}, "notes": ["BoltzTraP2 interpolated the bands from 1334 irreducible k-points. The sums over the Fermi surface are at 300 K, without spin–orbit coupling. The plasma frequency is Drude's, unscreened. All electrons are taken to have one mean free path λ, which isn't calculated. Correlations that make electrons heavier are left out."], "values": {"plasma_frequency_eV": 4.63, "rms_fermi_velocity_1e5_m_per_s": 6.02, "resistivity_times_mean_free_path_1e-16_ohm_m2": 15.0, "lowest_plasma_frequency_eV": 3.8, "highest_plasma_frequency_eV": 5.41, "resistivity_times_mean_free_path_along_best_axis_1e-16_ohm_m2": 10.5, "resistivity_times_mean_free_path_along_worst_axis_1e-16_ohm_m2": 21.9}, "structure": {"cell": {"a": 17.683, "b": 2.991, "c": 4.295, "beta": 96.74}, "sites": [["Rh", "4i", 0.0618, 0, 0.2903], ["Pd", "4i", 0.1824, 0, 0.8518], ["Ga", "4i", 0.3156, 0, 0.647], ["Ga", "4i", 0.4405, 0, 0.212]], "relaxed_in": "r²SCAN", "starting_structure": "a calculated one from the Alexandria database"}, "ground_state": {"method": "r²SCAN", "program": "dft", "energy_above_hull_meV_per_atom": 45, "magnetic_order": "none"}, "notes_on_the_results": {"notes": ["The plasma frequency is 5.41 eV at 16° from the normal to the ab plane, 4.53 along b and 3.80 at 16° from a, with a root mean square of 4.63. On their own k-mesh, these sums have 0.32 states per eV and atom at the Fermi level.", "The resistivity times λ is 10.5 × 10⁻¹⁶ Ω m² at 27° from the normal to the ab plane, 17.0 along b and 21.9 at 14° from [10−1], with a harmonic mean of 15.0."]}, "run_times": {"this_property": ["r²SCAN single point with band energies, 5 runs (8 atoms, 405 k-points): from 9 s (bands at 180 k-points) to 24 s (bands at 1,334 k-points) on 16 vCPUs (AMD EPYC), summing to 77 s.", "BoltzTraP2, band interpolation and Boltzmann transport, 3 runs (8 atoms, 5 bands): from 9 s (180 irreducible k-points) to 14 s (1,334 irreducible k-points) on 4 vCPUs (AMD EPYC), summing to 32 s.", "Together these used 23 vCPU-minutes."]}}